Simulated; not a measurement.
{"formula": "YTe2S", "space_group": "Cmcm", "property": "band gap", "method": {"name": "HSE06, without phonons or spin–orbit coupling, but for the values that name the coupling", "program": "dft", "known_error": "In our tests HSE06 closed several narrow gaps, of up to 0.3 eV, and an optical one of 0.75 eV. A zero can also be false where the real crystal has a lower symmetry."}, "notes": ["The calculation keeps the crystal's symmetry, so it could miss a gap that needs orbitals or charges to order, or atoms to pair."], "values": {"band_gap_eV": 0.0, "band_gap_with_spin_orbit_eV": 0.0}, "structure": {"cell": {"a": 4.143, "b": 24.318, "c": 4.246}, "sites": [["Y", "4c", 0, 0.183, 0.25], ["Te", "4c", 0, 0.5767, 0.25], ["Te", "4c", 0, 0.9234, 0.25], ["S", "4c", 0, 0.2938, 0.25]], "relaxed_in": "r²SCAN+rVV10", "starting_structure": "a calculated one from the Alexandria database"}, "ground_state": {"method": "r²SCAN+rVV10", "program": "dft", "energy_above_hull_meV_per_atom": 85, "band_gap_eV": 0.0, "band_gap_with_spin_orbit_eV": 0.0, "magnetic_order": "none"}, "notes_on_the_results": {"notes": ["When HSE06 is made self-consistent with spin–orbit coupling, there is still no gap."]}, "run_times": {"this_property": ["HSE06 single point with band energies (8 atoms, 100 k-points, bands at 9 k-points): 25 s on 16 vCPUs (AMD EPYC).", "r²SCAN+SOC single point with band energies (8 atoms, 160 k-points, with a search for the band edges over many further k-points): 13 s on 16 vCPUs (AMD EPYC).", "HSE06+SOC single point with band energies (8 atoms, 100 k-points, bands at 3 k-points): 1.8 min on 32 vCPUs (AMD EPYC).", "r²SCAN single point, 2 runs (8 atoms): 8 s (60 k-points) and 19 s (480 k-points) on 4 vCPUs (AMD EPYC).", "r²SCAN single point with band energies (8 atoms, 200 k-points, bands at 254 k-points): 11 s on 16 vCPUs (AMD EPYC).", "Together these used 71 vCPU-minutes."]}}